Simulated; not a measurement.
{"formula": "YAsO4", "space_group": "I4_1/amd", "property": "an insulator's quasiparticle gap, as photoemission measures it", "method": {"name": "a repeat of G₀W₀, starting from the crystal as relaxed in r²SCAN", "program": "VASP 6.6.1", "settings": {"start": "r²SCAN"}, "as_run": ["G₀W₀ was repeated only on a coarser k-mesh and with the smaller bases, with no estimate of the repeat's own error. The corrections for finer meshes and for the largest basis are our DFT code's in both results, and are unchecked."], "by_quantity": ["band gap, least direct gap: G₀W₀ from r²SCAN"], "the_first_calculation_in_general": "One step of many-body perturbation theory corrects a starting functional's band edges for screened exchange and correlation. Excitons, phonons and spin–orbit coupling, which usually lower absorption edges, are left out. Started from r²SCAN it averaged 0.1 eV above 24 simple solids' measured gaps, and started from HSE06 0.3, scattering by 0.2. From r²SCAN, shallow filled d levels left gaps too narrow, by 1.4 eV in CuCl and 0.5 in ZnO, probably partly because our basis is incomplete. Our DFT code calculates the quasiparticle levels. Our own scripts extrapolate them in plane waves and k-points, interpolate the corrections onto the crystal's denser bands, and for heavy atoms may estimate spin–orbit coupling from its effect in r²SCAN."}, "notes": ["VASP repeated G₀W₀ from r²SCAN on the ground state's structure, with its own PAW files, on 4 k-points. VASP also repeated the runs that extrapolate the basis, up to a cutoff of 165 eV in the screening, on a coarse mesh. The corrections for finer meshes and higher cutoffs are our DFT code's."], "caution": "Some of these results are doubtful; see the notes after them.", "values": {"band_gap_by_G₀W₀_from_r²SCAN_in_eV": 7.19, "least_direct_gap_by_G₀W₀_from_r²SCAN_in_eV": 7.19, "excess_of_the_least_direct_gap_over_the_band_gap_by_G₀W₀_from_r²SCAN_in_eV": 0}, "structure": {"origin_choice": 2, "cell": {"a": 7.067, "c": 6.297}, "sites": [["Y", "4a", 0, 0.75, 0.125], ["As", "4b", 0, 0.25, 0.375], ["O", "16h", 0, 0.0686, 0.2008]], "relaxed_in": "r²SCAN", "starting_structure": "a calculated one from the Materials Project"}, "notes_on_the_results": {"notes": ["Band gap by G₀W₀: 7.19 eV with VASP's runs in place of those of our DFT code, against 7.19 from our DFT code alone.", "G₀W₀ was repeated only on a coarser k-mesh and with the smaller bases, with no estimate of the repeat's own error. The corrections for finer meshes and for the largest basis are our DFT code's in both results, and are unchecked."]}, "run_times": {"this_calculation": ["VASP, G₀W₀@r²SCAN quasiparticle energies with their ground state, 3 runs (12 atoms, 4 k-points): from 4.0 min (416 bands, 100 eV screening cutoff) to 5.9 min (816 bands, 165 eV screening cutoff) on 16 vCPUs (AMD EPYC), summing to 15 min."]}}